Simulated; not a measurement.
{"formula": "RbIn5S8", "space_group": "C2/m", "property": "point defect", "of": {"defect": "N on S's site", "site": ["S", "4i", 0.0837, 0, 0.6313]}, "method": {"name": "r²SCAN supercell at one k-point, searched from several starting structures in PBEsol, corrected for its size, and set against HSE06's band edges", "program": "VASP 6.6.1, with our DFT code for the band edges and the permittivity, and pydefect 0.10.1 for the correction", "known_error": "Twenty-four acceptors' levels were 0.26 eV from measured ones on average, and mostly too deep; formation energies were 0.5 eV off for Schottky and Frenkel pairs, nearly all in halides, and a like calculation of neutral oxygen vacancies was 0.8 eV off."}, "notes": ["N₂ is taken as no richer than at 1000 K and 1 bar, and all else is at 0 K.", "The remaining notes are on the crystal's structure and ground state.", "The gap in r²SCAN is typically 20 to 30% too narrow, by our tests."], "caution": "Some of these results are doubtful; see the notes after them.", "structure": {"cell": {"a": 19.122, "b": 3.883, "c": 9.346, "beta": 103.11}, "sites": [["Rb", "2a", 0, 0, 0], ["In", "2d", 0, 0.5, 0.5], ["In", "4i", 0.1484, 0, 0.4224], ["In", "4i", 0.2111, 0, 0.8389], ["S", "4i", 0.0837, 0, 0.6313], ["S", "4i", 0.2634, 0, 0.3469], ["S", "4i", 0.3345, 0, 0.0209], ["S", "4i", 0.4264, 0, 0.705]], "relaxed_in": "r²SCAN", "starting_structure": "a calculated one from the Materials Project"}, "values": {"host_band_gap_eV": 2.33, "stable_charges": [3, 2, 1, -1], "transition_levels": [{"charges": "+3/+2", "above_valence_band_eV": 0.47, "below_conduction_band_eV": 1.86}, {"charges": "+2/+1", "above_valence_band_eV": 0.77, "below_conduction_band_eV": 1.57}, {"charges": "+1/-1", "above_valence_band_eV": 1.22, "below_conduction_band_eV": 1.11}], "formation_energy_with_fermi_level_at_valence_band_top_eV": {"+3": 0.26, "+2": 0.74, "+1": 1.5, "-1": 3.94}, "formation_energy_with_fermi_level_in_mid_gap_eV": 2.67, "growth_for_these_energies": {"favours_the_defect": "most", "chemical_potentials_from_elements_at_0_K_eV": {"N": -1.03, "S": -0.95}, "in_equilibrium_with": ["N₂ gas at 1000 K and 1 bar", "solid RbIn₃S₅ from the Materials Project", "solid RbIn₇S₉ from OQMD"]}, "unpaired_electrons": {"+3": 0, "+2": 1, "+1": 0, "-1": 0}}, "ground_state": {"method": "r²SCAN", "program": "our DFT code", "energy_above_hull_meV_per_atom": 0, "magnetic_order": "none"}, "notes_on_the_results": {"notes": ["Charges from +3 to −1 were calculated, in a supercell of 56 atoms whose images lie 11.2 Å apart. There, at one mean-value k-point, away from Γ, VASP relaxed 18 defect structures with PBEsol, and then, with r²SCAN, the best at each charge that the defect held. A relaxation stops, often at its first step in the second functional, once it is predicted to gain under 4 meV more in the first or 8 meV in the second, and that gain is counted. One that runs out of steps may have up to 50 meV left. The size correction (after Kumagai and Oba) uses a static permittivity of 16 to 29 by axis. Of three sites it is on the one that is lowest at a charge of −1, by 0.48 and 0.83 eV in PBEsol. Its other charges were started only there, and on another site its levels may differ. Of the four sites that S has, only three were calculated.", "Aligned by the mean electrostatic potential, HSE06's valence-band top lies 0.36 eV below r²SCAN's, and its conduction-band bottom 0.04 eV above r²SCAN's, whose gap is 1.93 eV with the supercell's settings. Unless it is said below, a deep level stays put while those edges move, so its depth changes by that edge's shift.", "The level (+1/−1) takes more than one electron at once (negative U), and there the charge 0 lies 0.91 eV higher with its electron self-trapped (and its self-interaction taken out).", "At a charge of −1, it has 4 In at 2.18 to 2.26 Å, where S had 4 In at 2.54 to 2.75 Å, and lies 0.3 Å off the site. At a charge of +1, it has 1 S at 1.67 Å and 2 In at 2.13 Å, where S had 4 In at 2.54 to 2.75 Å (of which 2 In are now 3.57 to 4.58 Å away), and lies 1.9 Å off the site. At a charge of +2, with one unpaired electron and 55% of the atoms' spin on one N, it has 1 S at 1.64 Å and 2 In at 2.19 Å, where S had 4 In at 2.54 to 2.75 Å (of which 2 In are now 3.89 to 4.74 Å away), and lies 2.1 Å off the site. At a charge of +3, it has 1 S at 1.59 Å and 2 In at 2.17 to 2.20 Å, where S had 4 In at 2.54 to 2.75 Å (of which 2 In are now 3.65 to 4.72 Å away), and lies 2.0 Å off the site, and one S atom has moved 1.4 Å off its site, and two S have formed a bond of 2.23 Å.", "These further numbers aren't settled. The distortion that traps the electron costs 0.77 eV, so that its light would peak at 1.35 eV.", "With the Fermi level at the valence-band top, the formation energy is 3.63 eV at a charge of 0. By these runs that charge is never stable.", "At a charge of +2 and +3 it has moved so far that it is really an interstitial beside a vacancy. Only the nearest neighbours are listed, so longer bonds may be left out."]}, "run_times": {"this_property": ["Our DFT code, r²SCAN single point (14 atoms, 24 k-points): 11 s on 4 vCPUs (Intel Xeon).", "Our DFT code, HSE06 single point with band energies (14 atoms, 36 k-points, bands at 3 k-points): 2.3 min on 16 vCPUs (Intel Xeon).", "Our DFT code, r²SCAN single point with band energies (14 atoms, 60 k-points, bands at 4 k-points): 16 s on 4 vCPUs (Intel Xeon).", "Our DFT code, r²SCAN DFPT Γ-point phonons, permittivity and Born charges with their ground state (14 atoms, 60 k-points, further k-points of its own for the field's response): 54 s on 16 vCPUs (AMD EPYC).", "Our DFT code, r²SCAN DFPT Γ-point phonons with their ground state (14 atoms, 192 k-points): 65 s on 16 vCPUs (AMD EPYC).", "pydefect, finite-size charge corrections, 23 runs: 2 to 3 s each on 4 vCPUs, summing to 49 s.", "Its runs, timed or not, include those on the perfect crystal, and any on an element, but not those behind its hull of competing phases."]}}